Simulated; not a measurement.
{"formula": "Ca5Pa3N8", "space_group": "R-3m", "property": "orbital make-up of the electronic states", "method": {"name": "r²SCAN, with Löwdin's projections of the states", "program": "our DFT code", "known_error": "In our tests on 61 crystals, our DFT code and VASP agreed within 0.05 eV on a centre and 1 point on a share nine times in ten, but another choice of orbitals often changes a share by 10 to 60% of itself, and typically moves a centre by 0.1 eV, or by 0.3 for an early metal's d and 0.7 for a metal's p."}, "notes": ["Our DFT code projects the states on free atoms' orbitals, made orthogonal by Löwdin's method, and our own script averages over energy, so counts and shares are approximate.", "A shell's centre is the mean energy of the middle 80% of its filled states, over all its element's atoms, and its marks are the means around their 10% and 90% points. Its count includes its share of the bonds, so a formally empty shell has one too.", "What a shell has below the lowest energy that is counted, as in the 2s bands of N, O and F, is left out, so its count can be short.", "Energies are from the Fermi level, and states are counted down to −12 eV. A shell may have gaps between its marks, so its centre is a mean and needn't be a level. Weight in a distant band can pull a mark far out, and the centre too.", "In reality the 5f states of Pa are much changed by spin–orbit coupling and by correlation, which are left out, so their figures are only a rough guide.", "Densities of states are of both spins, and are converged to about 5%, except beside narrow peaks and in dips. Those at the Fermi level are averaged over about 0.1 eV, so beside a steep edge they take in its tail.", "The rest of the states lies in shells that aren't named, such as most elements' outer s, or in no orbital, as between the atoms. Most metals' empty p shells aren't projected on, so their neighbours' counts and shares take in part of that weight.", "The empty d shell of Ca is projected on for the shares, and not for the counts.", "The d shells of Ca and Pa are wide enough to take in part of the neighbours' states, so their weight in the filled states and at the Fermi level can be too high.", "The remaining notes are on the crystal's structure and ground state.", "Few compounds of Pa have been made, so a missing competing phase is likelier than usual.", "DFT can miss strong correlation in the 5f bands of protactinium, so the real states at the Fermi level may be quite different."], "caution": "The crystal's structure or ground state is in some doubt; see the notes after the results.", "structure": {"cell": {"a": 7.069, "c": 17.011}, "sites": [["Ca", "3a", 0, 0, 0], ["Ca", "3b", 0, 0, 0.5], ["Ca", "9d", 0.5, 0, 0.5], ["Pa", "9e", 0.5, 0, 0], ["N", "6c", 0, 0, 0.2596], ["N", "18h", 0.1554, 0.8446, 0.5946]], "relaxed_in": "r²SCAN", "starting_structure": "a calculated one from the Alexandria database"}, "values": {"filled_shells": {"Pa 6d": {"electrons_per_atom": 2.0, "centre_eV": -4.21, "lower_mark_eV": -5.3, "upper_mark_eV": -2.5}, "Pa 5f": {"electrons_per_atom": 1.5, "centre_eV": -3.12, "lower_mark_eV": -4.4, "upper_mark_eV": -1.2}, "N 2p": {"electrons_per_atom": 4.2, "centre_eV": -3.58, "lower_mark_eV": -4.9, "upper_mark_eV": -2.5}}, "states_at_the_fermi_level_per_eV_per_atom": 0.47, "mean_states_per_eV_per_atom_in_ranges_from_the_fermi_level": {"−1.5 to 0 eV": 0.042, "−0.3 to 0 eV": 0.21, "0 to 0.3 eV": 0.63, "0 to 1.5 eV": 1.16}, "shares_at_the_fermi_level_percent": {"Pa 5f": 52, "Ca 3d": 28, "Pa 6d": 15, "N 2p": 3, "the rest": 2}, "states_at_the_fermi_level_per_eV_per_atom_of_its_element": {"Ca 3d": 0.42, "Pa 6d": 0.38, "Pa 5f": 1.29, "N 2p": 0.031}}, "ground_state": {"method": "r²SCAN", "program": "our DFT code", "energy_above_hull_meV_per_atom": 43, "magnetic_order": "ferromagnetic", "kind_of_order_is_decided_in_this_method": false}, "notes_on_the_results": {"notes": ["Within 1.5 eV of the Fermi level the density of states, per eV and atom and averaged over about 0.1 eV, is highest (2.26) at +1.00 eV. It stays above half of that from +0.73 to +1.33 eV. Unaveraged, it is under 0.002, as in a gap or a very light band, from about −2.18 to −0.33 eV.", "The remaining notes are on the crystal's structure and ground state.", "The magnetic order is undecided, since no order with opposed spins was tried. DFT often gives a metal weak moments that the real one lacks, so this one's may not be real."]}, "run_times": {"this_property": ["Our DFT code, r²SCAN single point with density of states, 4 runs (16 atoms, 12×12×12 k-mesh for the density of states, spin-polarised): from 70 s (6×6×6 k-mesh) to 3.2 min (10×10×10 k-mesh) on 16 vCPUs (Intel Xeon), summing to 8.3 min.", "Of these, the runs added for the analysis of the shells (methods run: r²SCAN) used 62 vCPU-minutes.", "Of these, the runs added for the analysis of the Fermi level (methods run: r²SCAN) used 71 vCPU-minutes.", "A calculation may also rest on runs that weren't added for it."]}}